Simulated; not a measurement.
{"formula": "Tl4La3CeS8", "space_group": "R-3m", "property": "effective masses", "method": {"name": "r²SCAN+rVV10 without spin–orbit coupling or phonons, as the bare bands' conductivity masses, averaged over each edge's carriers at 300 K", "program": "The DFT code and BoltzTraP2 26.3.1"}, "notes": ["A carrier's mass is the harmonic mean over directions.", "The distance to the next band is the least at one k-point, among the states within 0.1 eV of the edge.", "A density-of-states mass is that of one band with both spins which would hold as many carriers.", "Spin–orbit coupling on its heavy atoms can change the masses markedly.", "The moments are held in their order, which a real crystal may have lost at 300 K. Another order, even of nearly the same energy, can halve or double a heavy mass.", "Values are capped at 50 mₑ. A heavier mass is only rough, and the interpolation's noise can make it far too light.", "The calculated cell is nearly 4 copies of a smaller one. That folds the bands, so the next band can be the same one, brought from another wavevector.", "The remaining notes are on the crystal's structure and ground state.", "r²SCAN leaves the 4f electron of trivalent Ce at the Fermi level, which can make an insulator a metal. A partly filled 4f shell has several states in r²SCAN, and a calculation can end in one that is up to 0.1 eV per atom above the lowest.", "r²SCAN+rVV10 can choose the wrong magnetic order, or give one to a crystal that really has none."], "caution": "Some of these results are doubtful; see the notes after them.", "structure": {"cell": {"a": 8.481, "c": 22.089}, "sites": [["Tl", "3a", 0, 0, 0], ["Tl", "9e", 0.5, 0, 0], ["La", "9d", 0.5, 0, 0.5], ["Ce", "3b", 0, 0, 0.5], ["S", "6c", 0, 0, 0.2362], ["S", "18h", 0.1653, 0.8347, 0.5692]], "relaxed_in": "r²SCAN+rVV10", "starting_structure": "a calculated one from the Alexandria database"}, "values": {"electron_mass_mₑ": 5.8, "electron_masses_by_direction_mₑ": {"in the ab plane": 4.9, "along c": 9.0}, "electron_density_of_states_mass_mₑ": 5.3, "effective_density_of_conduction_states_at_300_K_per_cm3": 3e+20, "distance_to_the_next_conduction_band_of_its_spin_eV": 0.01, "distance_to_the_conduction_bottom_of_the_other_spin_eV": 0.31, "hole_mass_mₑ": "over 50", "hole_masses_by_direction_mₑ": {"in the ab plane": "over 50", "along c": "over 50"}, "hole_density_of_states_mass_mₑ": 16, "effective_density_of_valence_states_at_300_K_per_cm3": 1.5e+21, "distance_to_the_next_valence_band_of_its_spin_eV": 1.03, "distance_to_the_valence_top_of_the_other_spin_eV": 1.02}, "ground_state": {"method": "r²SCAN+rVV10", "program": "dft", "energy_above_hull_meV_per_atom": 7, "magnetic_order": "ferromagnetic", "kind_of_order_is_decided_in_this_method": false}, "notes_on_the_results": {"notes": ["Holes: 1200 mₑ in the ab plane and 740 along c, with a harmonic mean of 980. Their density-of-states mass, that of one band with both spins which would hold as many carriers as all their valleys do, is 15.6 mₑ. At the edge's own wavevector, the next band of its spin lies 1.03 eV lower. Among the states within 0.1 eV of the edge, that vertical distance is no smaller. The other spin's edge lies about 1.02 eV lower.", "The gap of these bands, 0.92 eV, is well under HSE06's, 2.54, so their edges may be other states than the real ones, or have other shapes.", "The conduction band may be cerium's 4f, which r²SCAN misplaces.", "The remaining notes are on the crystal's structure and ground state.", "The magnetic order is undecided, since the lowest states are too close to rank with confidence. The spins lie 8.5 Å or more apart and hardly couple, so they would be paramagnetic at all but the lowest temperatures.", "Beside the open 4f shell of trivalent Ce, the gap in r²SCAN+rVV10 usually opens at the 4f levels, and one of this size was typically a third of HSE06's in our tests."], "on_the_method": {"known_error": "We have no test on magnets or on bands as narrow as its electrons' and holes', whose masses depend strongly on the functional, and whose real carriers often hop as small polarons."}}, "run_times": {"this_property": ["r²SCAN+rVV10 single point with band energies, 8 runs (16 atoms, 98 k-points, spin-polarised): from 2.7 min (bands at 19 k-points) to 6.3 min (bands at 320 k-points) on 16 vCPUs (Intel Xeon), summing to 32 min.", "BoltzTraP2, band interpolation and Boltzmann transport (16 atoms, 12 bands, 126 irreducible k-points): 8 s on 4 vCPUs (Intel Xeon).", "Together these used 8.6 vCPU-hours."]}}